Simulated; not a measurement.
{"conductor": "Rh (fcc)", "boundary": "Σ9 (114)[1-10] symmetric tilt boundary", "disorientation_deg": 38.9, "guest": "O", "series": ["The resistance that guests add to the Σ9 (114)[1-10] symmetric tilt boundary of Rh (fcc)", "The resistance that O adds to conductors' grain boundaries"], "method": "Landauer transmission at zero bias between two semi-infinite perfect crystals, from plane-wave PAW DFT in our DFT code, in r²SCAN, PBEsol and LAK (the meta-GGA of Lebeda, Aschebrock and Kümmel), all on one structure. The junction's potential comes from a slab of 120 atoms, with about 15 Å or more of each crystal, k-points that span 38 Å or more, a Gaussian smearing of 0.1 eV and no search for lower electronic states. Each crystal's potential comes from a bulk run of its own. The plane waves fade out smoothly around 540 eV in r²SCAN, 510 eV in PBEsol and 570 eV in LAK. The conductance per area, G, is averaged over the electrons' energies at 300 K, with the atoms at rest, and is summed over 528 inequivalent k-points in r²SCAN, which the program refined. With G₁ and G₂ the perfect crystals' ballistic conductances, the specific resistance is 1/G − (1/G₁ + 1/G₂)/2, a formula that takes the arriving electrons' directions to be randomised. 1 fΩ m² is 10⁻¹⁵ Ω m². Those sizes and methods are of the cell with 3.26 guests per nm². The clean boundary has the same cutoffs, in its own repeat.", "structure_found_by": "The clean boundary is flat, ordered and at 0 K. 1,774 trials on interatomic potentials, ranked by the learned potential PET-MAD, proposed its forms. r²SCAN relaxed the best in a periodic bicrystal, whose boundaries are about 12 Å apart, and this is the lowest that ended soundly, or the simplest that ties with it. It was then set between two perfect crystals at r²SCAN's lattice, which were held at the offset of that bicrystal's grains, and r²SCAN relaxed the 24 Å between them again, in a slab with about 7 Å or more of each. At 0.82 guests per nm², a learned potential proposed the guest's sites, r²SCAN relaxed 7 of them, and the lowest sound one was taken. Each denser cell starts from that site in a smaller repeat, with no new search, so it needn't be the lowest form at its coverage, and whether it would form wasn't calculated. Every cell was relaxed as a bicrystal with guests at one of its two boundaries, whose grains could part and slide, and then between perfect crystals as the clean one was. The guests are an ordered array, and not a random one. The dilute guest had no moment over 0.1 μB, so no cell has spin.", "tests": "On 15 ordered grain boundaries in 11 conductors, 25 Å of each crystal in the slab changed the resistance by at most 0.5%. Relaxing a region about 10 Å thicker around each of those boundaries changed its resistance by at most 2%. As a second code, SIESTA with TBtrans repeated 200 of our smaller ordered boundaries in PBEsol, on the same structures and by the same formula. Of those, 95 had a guest, and 183 were drawn at random. It gave no result on 2 more. Our DFT code's whole resistance differed from SIESTA's by a median 1.3%, and by at most 20%. In seven null tests, in which the guest was the host's own atom in a shaken supercell, the resistance came within 1.5% of the clean boundary's, and our margin for a real change is twice that. Without the refined run, what the guests add in the main method moved by a median 0.2% of the clean boundary's resistance, and by at most 3%, in 51 cells of 19 cases. A null test at copper's coherent twin was then 3.6% off, so without that run the margin is 7% at a boundary that reflects under a tenth.", "lab_check": "We found no usable measurement of what a known amount of an impurity adds to a boundary's resistance. On elemental metals' clean boundaries this method missed its lab check, as in earlier studies, since real polycrystals resisted up to several times as much.", "the_dilute_site": {"about": "In r²SCAN, PBEsol and RPBE, on r²SCAN's structures, scaled to each method's lattice, at a fixed length and at 0 K. A negative energy favours the boundary over the guest's lowest site in the bulk. In 20 tests, twice the area moved such an energy by about 0.04 eV on average (3 to 6% of the mean size), and by 0.2 eV at most. The lab check above isn't of these energies.", "sort": "an added atom", "distance_from_the_boundary's_plane_A": 3.08, "segregation_energy_eV": {"r²SCAN": -1.24, "PBEsol": -1.3, "RPBE": -1.13}}, "by_coverage": [{"guests_per_nm2": 0.82, "guests'_spacing_along_their_rows_and_between_those_A": [10.7, 11.3], "doubts": ["Some of these results are doubtful; see the notes after them."], "results": {"r²SCAN": {"specific_resistance_fOhm_m2": 0.467, "conductance_per_fOhm_m2": 1.126, "perfect_crystal's_ballistic_conductance_per_fOhm_m2": 2.37, "percent_of_channels_reflected": 52.6, "program's_estimate_of_the_k_sum's_error_in_the_conductance_percent": 0.8}, "PBEsol": {"specific_resistance_fOhm_m2": 0.476, "conductance_per_fOhm_m2": 1.111, "perfect_crystal's_ballistic_conductance_per_fOhm_m2": 2.36, "percent_of_channels_reflected": 52.8, "program's_estimate_of_the_k_sum's_error_in_the_conductance_percent": 0.8}, "LAK": {"specific_resistance_fOhm_m2": 0.457, "conductance_per_fOhm_m2": 1.142, "perfect_crystal's_ballistic_conductance_per_fOhm_m2": 2.39, "percent_of_channels_reflected": 52.3, "program's_estimate_of_the_k_sum's_error_in_the_conductance_percent": 0.8}}, "clean_boundary's_specific_resistance_fOhm_m2": {"r²SCAN": 0.41, "PBEsol": 0.419, "LAK": 0.399}, "added_resistance_fOhm_m2": {"r²SCAN": 0.057, "PBEsol": 0.057, "LAK": 0.058}, "added_as_percent_of_the_clean": {"r²SCAN": 14, "PBEsol": 14, "LAK": 15}, "agreement": "All 3 methods with a value have it raise the resistance, by 14% to 15%.", "in_r²SCAN": {"guest's_neighbours_within_1.25_times_its_shortest_bonds_A": {"Rh": [1.94, 1.94, 1.97, 1.98]}, "widening_over_the_clean_boundary_A": 0.07, "grains'_slide_from_the_start_A": 0.01, "largest_change_in_a_distance_under_3.5_A_from_the_start_A": 0.04, "guest's_Bader_charge_e": -0.86}, "notes_on_the_results": {"doubts": ["In r²SCAN and PBEsol and LAK this cell or the clean one lacks the second, refined self-consistent run, so their difference is less sure."]}}, {"guests_per_nm2": 3.26, "guests'_spacing_along_their_rows_and_between_those_A": [2.7, 11.4], "doubts": ["Some of these results are doubtful; see the notes after them."], "results": {"r²SCAN": {"specific_resistance_fOhm_m2": 0.57, "conductance_per_fOhm_m2": 1.008, "perfect_crystal's_ballistic_conductance_per_fOhm_m2": 2.37, "percent_of_channels_reflected": 57.5, "program's_estimate_of_the_k_sum's_error_in_the_conductance_percent": 0.9}, "PBEsol": {"specific_resistance_fOhm_m2": 0.581, "conductance_per_fOhm_m2": 0.9941, "perfect_crystal's_ballistic_conductance_per_fOhm_m2": 2.36, "percent_of_channels_reflected": 57.8, "program's_estimate_of_the_k_sum's_error_in_the_conductance_percent": 0.8}, "LAK": {"specific_resistance_fOhm_m2": 0.555, "conductance_per_fOhm_m2": 1.028, "perfect_crystal's_ballistic_conductance_per_fOhm_m2": 2.39, "percent_of_channels_reflected": 57.0, "program's_estimate_of_the_k_sum's_error_in_the_conductance_percent": 0.9}}, "clean_boundary's_specific_resistance_fOhm_m2": {"r²SCAN": 0.41, "PBEsol": 0.419, "LAK": 0.399}, "added_resistance_fOhm_m2": {"r²SCAN": 0.161, "PBEsol": 0.162, "LAK": 0.156}, "added_as_percent_of_the_clean": {"r²SCAN": 39, "PBEsol": 39, "LAK": 39}, "agreement": "All 3 methods with a value have it raise the resistance, by 39%.", "in_r²SCAN": {"guest's_neighbours_within_1.25_times_its_shortest_bonds_A": {"Rh": [1.98, 1.98, 2.01, 2.01]}, "widening_over_the_clean_boundary_A": 0.29, "grains'_slide_from_the_start_A": 0.03, "largest_change_in_a_distance_under_3.5_A_from_the_start_A": 0.31, "guest's_Bader_charge_e": -0.86}, "notes_on_the_results": {"doubts": ["In r²SCAN and PBEsol and LAK this cell or the clean one lacks the second, refined self-consistent run, so their difference is less sure."]}}], "the_boundary": {"about": "In r²SCAN, for the clean boundary in the periodic bicrystal. A bond joins atoms within 3.24 Å. An atom is disturbed if its neighbours lie, as a root mean square, over a tenth of the shortest bond from their places in either grain.", "lattice_constants_A": [3.801, 3.801, 3.801], "energy_J_m2": 1.258, "excess_volume_A3_per_A2": 0.16, "repeat's_area_A2": 30.6, "the_boundary's_plane_is": "a glide plane", "disturbed_atoms_per_nm2": 45.7, "net_bonds_missing_per_nm2": 6.5, "shortest_distances_A": {"bicrystal": {"Rh–Rh": 2.57}, "bulk": {"Rh–Rh": 2.69}}}, "structure_at_3.26_guests_per_nm2": {"guest's_place_among_the_atoms_between_counted_from_0": 20, "repeat_in_the_plane_A": [[2.6874, 0.0, 0.0], [0.0, 11.4019, 0.0]], "lower_crystal": {"fills_the_heights_below_A": 0.507, "vectors_A": [[-2.6874, 0.0, 0.0], [0.0, -11.4019, 0.0], [1.3437, -4.4341, 0.4479]], "atoms_A": [["Rh", 2.016, 2.848, 6.106]]}, "atoms_between_A": [["Rh", 2.016, 10.45, 0.736], ["Rh", 0.672, 6.015, 1.183], ["Rh", 2.016, 1.583, 1.625], ["Rh", 0.672, 8.553, 2.082], ["Rh", 2.016, 4.111, 2.519], ["Rh", 0.672, 11.087, 2.97], ["Rh", 2.016, 6.648, 3.417], ["Rh", 0.672, 2.21, 3.866], ["Rh", 2.016, 9.195, 4.328], ["Rh", 0.672, 4.744, 4.754], ["Rh", 2.016, 0.312, 5.214], ["Rh", 0.672, 7.305, 5.644], ["Rh", 2.016, 2.833, 6.101], ["Rh", 0.672, 9.81, 6.587], ["Rh", 2.016, 5.408, 6.959], ["Rh", 0.672, 0.83, 7.455], ["Rh", 2.016, 7.937, 7.9], ["Rh", 0.672, 3.575, 8.321], ["Rh", 2.016, 10.405, 8.974], ["Rh", 0.672, 6.03, 9.153], ["O", 0.673, 1.794, 9.182], ["Rh", 0.672, 8.415, 10.168], ["Rh", 2.016, 4.227, 10.58], ["Rh", 2.016, 1.469, 10.647], ["Rh", 0.673, 10.609, 11.455], ["Rh", 0.672, 6.29, 11.707], ["Rh", 0.672, 3.046, 12.511], ["Rh", 2.016, 8.411, 12.553], ["Rh", 2.016, 0.758, 13.129], ["Rh", 2.016, 5.225, 13.665], ["Rh", 0.672, 10.038, 14.17], ["Rh", 2.016, 2.83, 14.759], ["Rh", 0.672, 7.331, 14.822], ["Rh", 2.016, 0.387, 15.669], ["Rh", 0.672, 4.804, 15.945], ["Rh", 2.016, 9.192, 16.335], ["Rh", 0.672, 2.27, 16.949], ["Rh", 2.016, 6.702, 17.21], ["Rh", 0.672, 11.087, 17.797], ["Rh", 2.016, 4.185, 18.215], ["Rh", 0.672, 8.579, 18.605], ["Rh", 2.016, 1.611, 19.144], ["Rh", 0.672, 6.081, 19.505], ["Rh", 2.016, 10.477, 20.008], ["Rh", 0.672, 3.526, 20.444], ["Rh", 2.016, 7.959, 20.87], ["Rh", 0.672, 0.978, 21.361], ["Rh", 2.016, 5.431, 21.762], ["Rh", 0.672, 9.847, 22.241], ["Rh", 2.016, 2.887, 22.68], ["Rh", 0.672, 7.321, 23.119], ["Rh", 2.016, 0.347, 23.587], ["Rh", 0.672, 4.786, 24.011], ["Rh", 2.016, 9.215, 24.474]], "upper_crystal": {"fills_the_heights_above_A": 24.696, "vectors_A": [[2.6874, 0.0, 0.0], [0.0, 11.4019, 0.0], [-1.3437, 4.4341, 0.4479]], "atoms_A": [["Rh", 0.672, 8.582, 18.649]]}}, "run_times": ["r²SCAN relaxation between two leads, in our DFT code (86 atoms): 10 s on one H200.", "r²SCAN relaxation of a bicrystal and its third vector, in our DFT code, 2 runs (216 to 217 atoms): 164 to 328 s each on 32 vCPUs (AMD EPYC, Intel Xeon).", "r²SCAN relaxation between two leads, in our DFT code, in which at least one calculation stopped for want of memory: 437 s on 32 vCPUs (AMD EPYC).", "r²SCAN relaxation between two leads, in our DFT code (345 atoms): 61 s on one H100.", "r²SCAN transmission in our DFT code (481 atoms): 3,027 s on one H100.", "PBEsol transmission in our DFT code (481 atoms): 2,778 s on one H100.", "LAK transmission in our DFT code (481 atoms): 3,564 s on one H100.", "r²SCAN transmission in our DFT code, 2 runs (120 atoms): 799 to 1,926 s each on 32 vCPUs (Intel Xeon).", "PBEsol transmission in our DFT code, 2 runs (120 atoms): 954 to 2,394 s each on 32 vCPUs (AMD EPYC 9755, Intel Xeon).", "LAK transmission in our DFT code, 2 runs (120 atoms): 1,144 to 2,444 s each on 32 vCPUs (AMD EPYC 9755, Intel Xeon).", "r²SCAN relaxation of a bicrystal and its third vector, in our DFT code, 2 runs (54 to 55 atoms): 70 to 275 s each on 16 vCPUs (Intel Xeon).", "r²SCAN relaxation between two leads, in our DFT code (86 atoms): 557 s on 32 vCPUs (Intel Xeon)."]}